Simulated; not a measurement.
{"formula": "CsPbNpCl6", "space_group": "Imma", "property": "Bader charges", "method": {"name": "r²SCAN+U (U = 1 eV on Np), with Bader's analysis of the density", "program": "our DFT code", "known_error": "In our tests on over 100 crystals, our DFT code's and VASP's mean charges of an element differed by 0.01 e in the median, and by about 0.3 e at most, in perchlorates, where our DFT code's match a calculation with all the electrons."}, "notes": ["A Bader charge is not an oxidation state: in a salt it's usually smaller, and in an alloy it also counts how the atoms share the space.", "Our own script averages the atoms' charges, and gives any maximum of the density on a bond between two like atoms of a non-metal or metalloid to those atoms.", "The values leave out spin–orbit coupling.", "The remaining notes are on the crystal's structure and ground state.", "The ground state's moments on neptunium are the spins alone, without the orbital moments that spin–orbit coupling brings. The real moments on neptunium, and their order, may be quite different, or they may vanish.", "With spin–orbit coupling a gap in r²SCAN+U is usually too narrow, so it needn't be nearer the real one than the gap without.", "r²SCAN+U can choose the wrong magnetic order, or give one to a crystal that really has none."], "structure": {"cell": {"a": 9.933, "b": 10.343, "c": 14.822}, "sites": [["Cs", "4e", 0, 0.25, 0.5737], ["Pb", "4c", 0.25, 0.25, 0.25], ["Np", "4a", 0, 0, 0], ["Cl", "4e", 0, 0.25, 0.3429], ["Cl", "4e", 0, 0.25, 0.9341], ["Cl", "16j", 0.2014, 0.0407, 0.123]], "relaxed_in": "r²SCAN+U (U = 1 eV on Np)", "starting_structure": "a calculated one from the Alexandria database"}, "values": {"mean_charges_e": {"Cs": 0.94, "Pb": 1.36, "Np": 2.12, "Cl": -0.74}, "mean_basin_volumes_Å3": {"Cs": 44.0, "Pb": 24.8, "Np": 21.2, "Cl": 36.9}}, "ground_state": {"method": "r²SCAN+U", "program": "our DFT code", "energy_above_hull_meV_per_atom": 107, "magnetic_order": "antiferromagnetic"}, "notes_on_the_results": {"notes": ["The basins leave out 18% of the cell, where the density is under 0.001 electrons per bohr³."]}, "run_times": {"this_property": ["Our DFT code, r²SCAN+U single point with Bader charges (18 atoms, 48 k-points, spin-polarised): 76 s on 16 vCPUs (Intel Xeon)."]}}